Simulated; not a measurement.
{"formula": "PdSbS", "space_group": "P2_13", "property": "surface energy and work function", "of": {"face": "(2 1 0)", "termination": "S (out of Sb2S2), with half a plane of Pd at 0.91 Å, Sb2S (out of Sb2S2) at 1.98 Å and Pd at 2.26 Å beneath it as cut"}, "method": {"name": "r²SCAN on a slab", "program": "dft", "known_error": "In our r²SCAN tests, work functions were 0.2 eV too low on average and up to 0.7 (37 faces of 16 crystals), and five elements' mean surface energies within 21% of measurement; compounds' are untested."}, "notes": ["The surface stress is rough: in our test on one face of a metal, it went from 0.8 to 1.9 N/m with the mesh and the thickness.", "The cut isn't flat, but goes round some atoms.", "The cut breaks 9.2 Pd–S (2.57 Å) and 4.6 Pd–Sb (2.65 Å) bonds per nm², for the two new faces together.", "The slab is bare and stoichiometric. A learned potential (PET-OMat) chose its cut and starting positions, from which r²SCAN relaxed it. A reconstruction may have been missed, and no other thickness was tried.", "The values leave out spin–orbit coupling."], "values": {"surface_energy_J_per_m2": 0.7, "work_function_eV": 5.18, "tensile_surface_stress_averaged_over_directions_N_per_m": 0.9, "outer_atoms_move_out_from_slab_middle_A": {"S": -0.09}}, "structure": {"cell": {"a": 6.244}, "sites": [["Pd", "4a", 0.0084, 0.0084, 0.0084], ["Sb", "4a", 0.3811, 0.3811, 0.3811], ["S", "4a", 0.6114, 0.6114, 0.6114]], "relaxed_in": "r²SCAN", "starting_structure": "a calculated one from the Materials Project", "slab": {"atoms": 48, "thickness_A": 11.2, "surface_cell": {"a": 6.24, "b": 13.96, "gamma": 90.0}}}, "ground_state": {"method": "r²SCAN", "program": "dft", "energy_above_hull_meV_per_atom": 0, "magnetic_order": "none"}, "run_times": {"this_property": ["The learned potential PET-OMat, first guess at the structure, which DFT may not use (12 atoms): 10 s on 4 vCPUs (AMD EPYC).", "The learned potential PET-OMat, screening and relaxations of candidate slabs, 3 runs (at most 112 atoms): from 74 s (1 face) to 3.0 min (8 faces) on 16 vCPUs (AMD EPYC), summing to 5.8 min.", "r²SCAN relaxation in a fixed cell, 3 runs (cell with vacuum): from 60 s (24 atoms, 36 k-points, 5 steps) to 2.4 min (48 atoms, 18 k-points, 5 steps) on 16 vCPUs (AMD EPYC), summing to 5.0 min.", "r²SCAN single point, 6 runs: from 29 s (12 atoms, 891 k-points) to 2.9 min (48 atoms, 36 k-points, cell with vacuum) on 16 vCPUs (AMD EPYC), summing to 6.9 min.", "Together these used 4.7 vCPU-hours.", "These runs were for 3 cuts of its faces together."]}}